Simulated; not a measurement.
{"formula": "Pd8Sn2Te", "space_group": "I4/mmm", "property": "relaxed structure and formation energy", "method": {"name": "r²SCAN", "program": "dft", "known_error": "On alloys and other crystals with few anions or none in our tests, it missed measured formation enthalpies by 0.05 eV per atom and volumes by 1.5% on average. Its competing phases and elements may have used any of our builds. Put on one zero, their energies agreed within 0.13 meV per atom in nine of ten, but about one magnetic run in fifty ended in another state."}, "notes": ["A learned potential took the relaxation's first steps, and DFT finished it. No distortion of lower symmetry was looked for, except any that an order of spins or orbitals brings, so the crystal may be unstable against one.", "The values with spin–orbit coupling rest on a further run, with no atom moved. All the others leave it out.", "The hull is built from a list of measured and predicted phases of these elements, in the same method. Most of those were relaxed by a learned potential and then loosely by DFT, which in a few left the potential's cell as it was.", "In our tests the cohesive energies of 22 transition metals missed by 0.4 eV per atom on average, and a compound carries its elements' errors in proportion.", "The states at the Fermi level are averaged over about 0.1 eV.", "A label such as Pd1 counts that element's sites, in the structure's order.", "The formation energy is relative to fcc Pd (ferromagnetic in r²SCAN, unlike the real metal; the moments lower that metal by about 10 meV per Pd atom), grey Sn and trigonal Te.", "Our list of phases has no other structure of this formula, so none was compared."], "values": {"formation_energy_eV_per_atom": -0.432, "energy_above_hull_meV_per_atom": 26, "cohesive_energy_eV_per_atom": 4.21, "band_gap_eV": 0.0, "states_at_fermi_level_per_eV_per_atom": 0.4, "unenhanced_sommerfeld_coefficient_mJ_per_K2_per_mol_of_atoms": 0.94, "density_g_per_cm3": 10.79, "volume_Å3_per_atom": 17.02, "magnetic_order": "none", "formation_energy_with_spin_orbit_eV_per_atom": -0.423, "band_gap_with_spin_orbit_eV": 0.0, "states_at_fermi_level_with_spin_orbit_per_eV_per_atom": 0.4, "dimensions_of_bonding": 3, "is_polar": false, "nearest_neighbours_Å": {"Pd–Te": 2.69, "Pd–Sn": 2.78, "Pd–Pd": 2.8}, "neighbours": {"Pd1": "4 Sn at 2.78 Å and 8 Pd (4 at 2.85 and 4 at 2.86 Å) [cuboctahedron]", "Pd2": "8 Pd (4 at 2.80 and 4 at 2.85 Å) and 4 Sn at 2.87 Å [cuboctahedron]", "Pd3": "2 Te at 2.69 Å, 6 Pd (2 at 2.80 and 4 at 2.86 Å) and 2 Sn at 2.87 Å", "Sn": "12 Pd (4 at 2.78 and 8 at 2.87 Å) [cuboctahedron]", "Te": "8 Pd at 2.69 Å [distorted TePd₈ cube]"}, "lowest_mixture_of_other_formulas": [{"formula": "Pd3Sn", "space_group": "Pm-3m", "share_of_atoms": 0.727, "formation_energy_eV_per_atom": -0.5, "structure_is_from": "the Materials Project"}, {"formula": "Pd3Te2", "space_group": "R32", "share_of_atoms": 0.195, "formation_energy_eV_per_atom": -0.398, "structure_is_from": "OQMD"}, {"formula": "Pd5Te", "space_group": "C2/m", "share_of_atoms": 0.078, "formation_energy_eV_per_atom": -0.208, "structure_is_by_analogy": true}], "energy_above_that_mixture_meV_per_atom": 26}, "structure": {"cell": {"a": 4.05, "c": 22.823}, "sites": [["Pd", "4d", 0, 0.5, 0.25], ["Pd", "4e", 0, 0, 0.1622], ["Pd", "8g", 0, 0.5, 0.0777], ["Sn", "4e", 0, 0, 0.3335], ["Te", "2a", 0, 0, 0]], "relaxed_in": "r²SCAN", "before_relaxation": {"source": "a calculated one from the Alexandria database", "space_group": "I4/mmm", "cell": {"a": 4.076, "c": 23.139}, "sites": [["Pd", "4d", 0, 0.5, 0.25], ["Pd", "4e", 0, 0, 0.1615], ["Pd", "8g", 0, 0.5, 0.0768], ["Sn", "4e", 0, 0, 0.3335], ["Te", "2a", 0, 0, 0]]}}, "notes_on_the_results": {"notes": ["No lower state came from starting with parallel spins."]}, "run_times": {"relaxation_and_ground_state": ["The learned potential PET-MAD, first guess at the structure, which DFT may not use (11 atoms): 17 s on 4 vCPUs (AMD EPYC).", "r²SCAN single point, 5 runs (11 atoms): from 7 s (243 k-points, light settings) to 41 s (576 k-points) on 4 vCPUs (Intel Xeon), summing to 1.9 min.", "r²SCAN relaxation, 2 runs (11 atoms): 11 s (576 k-points, 4 steps) and 12 s (243 k-points, 7 steps) on 16 vCPUs.", "r²SCAN single point with band energies (11 atoms, 256 k-points, bands at 106 k-points): 9 s on 16 vCPUs (AMD EPYC).", "r²SCAN single point with density of states (11 atoms, 147 k-points, 1,176-point k-mesh for the density of states): 7 s on 16 vCPUs (AMD EPYC).", "r²SCAN+SOC single point with density of states (11 atoms, 147 k-points, 1,176-point k-mesh for the density of states): 19 s on 16 vCPUs (AMD EPYC).", "Together these used 24 vCPU-minutes."]}}